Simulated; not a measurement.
{"formula": "K6Tl2Sb3", "space_group": "C2/c", "property": "effective masses", "method": {"name": "r²SCAN+rVV10 without spin–orbit coupling or phonons, as the bare bands' conductivity masses, averaged over each edge's carriers at 300 K", "program": "The DFT code and BoltzTraP2 26.3.1", "known_error": "In our tests against HSE06 with spin–orbit coupling, r²SCAN's mean masses were 8% off for the electrons of 12 semiconductors and 13% off for the holes of nine, which were mostly too light."}, "notes": ["A carrier's mass is the harmonic mean over directions.", "The distance to the next band is the least at one k-point, among the states within 0.1 eV of the edge.", "Spin–orbit coupling on its heavy atoms can change the masses markedly.", "Coordinates of k are in the reciprocal axes of the conventional cell."], "caution": "The crystal's structure or ground state is in some doubt; see the notes after the results.", "structure": {"cell": {"a": 9.911, "b": 16.998, "c": 19.651, "beta": 104.18}, "sites": [["K", "4e", 0, 0.0244, 0.25], ["K", "4e", 0, 0.7982, 0.25], ["K", "8f", 0.0328, 0.0944, 0.4452], ["K", "8f", 0.0558, 0.2726, 0.9462], ["K", "8f", 0.0891, 0.4252, 0.4466], ["K", "8f", 0.1675, 0.2445, 0.3217], ["K", "8f", 0.171, 0.4159, 0.8234], ["Tl", "8f", 0.1455, 0.4146, 0.2275], ["Tl", "8f", 0.2104, 0.0849, 0.9317], ["Sb", "8f", 0.1215, 0.0889, 0.6304], ["Sb", "8f", 0.1579, 0.2709, 0.1351], ["Sb", "8f", 0.1667, 0.4386, 0.6382]], "relaxed_in": "r²SCAN+rVV10", "starting_structure": "a measured one from the Crystallography Open Database"}, "values": {"electron_mass_mₑ": 1.7, "electron_masses_by_direction_mₑ": {"at 7° from a": 1.0, "at 7° from the normal to the ab plane": 1.7, "along b": 5.4}, "electron_density_of_states_mass_mₑ": 2.8, "effective_density_of_conduction_states_at_300_K_per_cm3": 1.2e+20, "conduction_bottom_at": "near k = (0.52, 0, −0.18)", "distance_to_the_next_conduction_band_eV": 0.0, "hole_mass_mₑ": 1.3, "hole_masses_by_direction_mₑ": {"at 16° from the normal to the bc plane": 0.56, "at 16° from c": 3.7, "along b": 4.9}, "hole_density_of_states_mass_mₑ": 2.3, "effective_density_of_valence_states_at_300_K_per_cm3": 8.9e+19, "valence_top_at": "near k = (0.21, 0.08, 0.11)", "distance_to_the_next_valence_band_eV": 0.0}, "ground_state": {"method": "r²SCAN+rVV10", "program": "dft", "energy_above_hull_meV_per_atom": 0, "magnetic_order": "none"}, "notes_on_the_results": {"notes": ["The remaining notes are on the crystal's structure and ground state.", "The ground state's band edges weren't searched for again with spin–orbit coupling, so its gap with that may be too wide.", "In r²SCAN+rVV10, a gap as narrow as this crystal's is often half the real one, or less."]}, "run_times": {"this_property": ["r²SCAN+rVV10 single point with band energies, 7 runs (44 atoms, 24 k-points): from 45 s (bands at 2 k-points) to 8.4 min (bands at 320 k-points) on 16 vCPUs (Intel Xeon), summing to 32 min.", "BoltzTraP2, band interpolation and Boltzmann transport (44 atoms, 7 bands, 642 irreducible k-points): 7 s on 4 vCPUs (Intel Xeon).", "Together these used 8.6 vCPU-hours."]}}